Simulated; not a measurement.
{"subject": "A step of wet etching: the Si–H bond of Si(GeH₃)₂(SiH₃)–H, attacked in water by HF₂⁻, with 3 further water molecules", "context": "The cluster is a free molecule that stands for one site of SiGe, with no lattice to hold it. The etchant is met in buffered and dilute HF. Clusters and etchants are crossed systematically, so this needn't be a workable etch, and one step's rate isn't a film's etch rate.", "cluster_smiles": "[SiH3][Si:1]([GeH3])([GeH3])[H:2]", "etchant_smiles": "[F-:3].F", "numbered_atoms": "1 is the centre, 2 leaves it, and 3 or an atom like it attacks. Protons on N, O, S and halogens are free to move, so the names are of the starting forms.", "total_charge": -1, "method": {"search": "A learned potential (OrbMol-v2), with a correction for the solvent that we fitted to DFT, searched at random for the complexes, intermediates and saddles, with protons passing directly or by way of the other molecules. It kept only paths on which the named etchant breaks the named bond, though a water may bind the centre too, and which leave the cluster's other bonds whole. So an attack by another of the molecules, on another bond or on a capping group may be faster. Most of that search ran on a quicker network that we taught to copy the potential, which then refined the lowest. All structures are closed shells, so no path by way of radicals, or of the solid's own electrons and holes, was searched.", "structures_and_vibrations": "B3LYP-D4 in PySCF, in a C-PCM continuum of water with SMD's radii (but at least 2 Å for metals), then converged the lowest candidates, followed each saddle downhill to both its ends by relaxations in short steps, and gave the vibrations, by differences of its forces. Its basis is def2-SVP on H to F, and def2-TZVP on heavier atoms without the main groups' f functions, with diffuse functions on N, chalcogens and halogens. Every structure, vibration and energy here is from DFT or beyond. ", "energies": "Final energies are single points by PySCF, in the def2-TZVPD basis with density fitting, in SMD's continuum of water at 25 °C, with SMD18's radii for Br and I and at least 2 Å for each metal. Elements past Kr have def2's scalar-relativistic core potentials, and there is no other relativity, no spin–orbit coupling and no counterpoise correction. The second continuum is C-PCM, with 1.2 times the van der Waals radii (1.32 Å for H, and at least 2.4 Å for metals) and no surface tensions. The values in a vacuum are on the same structures. There most ions with two or more negative charges don't bind their last electrons, which only the basis holds in. CCSD(T) is a composite estimate of its basis limit in a vacuum, with ωB97M-V's solvation energy added: Hartree–Fock in quadruple zeta, MP2's correlation extrapolated from triple and quadruple zeta (both by PySCF), and Psi4's DLPNO-CCSD(T) less its local MP2 in triple zeta, with its normal cut-offs, but for a tight one on pairs and looser ones on triples. The bases are jun-cc-pV(n+d)Z for H, B to F and Al to Cl, cc-pwCVnZ for the d block, and aug-cc-pwCVnZ less its highest diffuse shell for the heavier p block, with core potentials from Cu on. The d block's outer cores and the heavier p block's d shells are correlated, and other cores are frozen. On 14 small reactions of ours, the local approximation was 0.014 eV (0.6% of their mean size) from canonical CCSD(T) on average, and at most 0.04 eV (3%), and bound every complex a little too weakly.", "charges_and_bond_orders": "Charges, Wiberg's bond orders (both in intrinsic atomic orbitals) and frontier levels are ωB97M-V's in SMD. Atoms are numbered by their lines in that point's own structure, and angles are in degrees.", "free_energies": "A free energy adds to each method's energy the zero-point and thermal terms of a rigid rotor and harmonic oscillator, with Grimme's free-rotor entropy for soft modes, at 1 mol/L. Each state is the lowest arrangement that was found for it, with no symmetry number or entropy of conformers, so values are for one bond. Changes of conformer and of hydrogen bonds, the moves of protons away from an intermediate's centre or within the reactants' and products' complexes, and a metal's uptake of water are all taken to be fast.", "barriers_and_rates": "The barrier is the largest rise in free energy along the path, from the separate reactants, their complex, or any intermediate that is reached before that rise's top. B3LYP-D4, with estimated thermal terms, judges which minima off the path are so reached. But where such a minimum seemed deep enough to raise the barrier, and its way in lay within about 30 kJ/mol of that top, ωB97M-V at 25 °C settles it for all methods. Every method's barrier is along the path that is lowest by ωB97M-V, which needn't be its own lowest. Rates are Eyring's, with no tunnelling or recrossing. The continuum is that of pure water at 25 °C at every temperature, which is a rough stand-in for a hot or concentrated bath, and its own entropy is counted in the energy. Bringing molecules together costs a gas's entropy here, so a barrier from the separate reactants probably grows too fast with temperature, by roughly 15 kJ/mol in 100 K, and these rates give no reliable activation energy."}, "known_errors": "These calculations missed their check against measurements, in every method. On 31 measured rates of molecules in water, ωB97M-V's barriers are 13 kJ/mol (17%) off on average, which is over a hundredfold in rate. It orders 49 of 53 clearly different pairs of molecules' rates rightly, but its differences are about as far off as the measured ones are large. Against 19 etch rates of Si, Ge and their compounds, each taken as one site's barrier, it's 27 kJ/mol (30%) off, and orders only 16 of 21 clear pairs rightly, so it doesn't predict selectivities. Its 22 activation energies are 30 kJ/mol (51%) too low on average. No molecule tested an oxidation, fluoride's attack on Si, or any bond of Si or Ge but Si–O, and nothing tested HfO₂, ZrO₂, a low-k film or any III–V compound but AlN. For Si–Si and Si–H bonds, ωB97M-V's barriers are 4 kJ/mol (5%) off on average against five etch rates of silicon, in baths with no oxidant. In our own tests, three new searches in place of the one, with an earlier and less thorough way of following them up, moved 102 barriers by 4 kJ/mol (6%) on average, 13 of them by over 10, and by at most 26. Converging and vibrating the structures again in a triple-zeta basis on every atom moved 21 smaller cases' barriers by 1.2 kJ/mol (1.4%) on average, and by at most 4. The forces leave out the grid's response. Adding it, on a finer grid, moved 34 structures' free energies by 0.3 kJ/mol on average (0.4% of a typical barrier), and by at most 3.", "separate_reactants": {"about": "The zero of every level is the cluster alone at 1 mol/L, and the etchant together with its waters at 1 mol/L, each in the continuum. The etchant's waters are arranged as in a further search, for forms with fewer hydrogen bonds, whose softer vibrations lower the free energy. ", "cluster": {"centre": "Si2", "centre's_charge": 0.09, "centre's_neighbours": [{"atoms": "Si2–H8", "group": "H, which leaves", "length_ang": 1.49, "bond_order": 0.96, "charge": -0.1}, {"atoms": "Si2–Si1", "group": "SiH₃", "length_ang": 2.343, "bond_order": 1.0, "charge": 0.41, "angle_from_the_leaving_atom": 109}, {"atoms": "Si2–Ge3", "group": "GeH₃", "length_ang": 2.392, "bond_order": 0.99, "charge": 0.25, "angle_from_the_leaving_atom": 109}, {"atoms": "Si2–Ge4", "group": "GeH₃", "length_ang": 2.392, "bond_order": 0.99, "charge": 0.25, "angle_from_the_leaving_atom": 109}], "highest_filled_eV": -9.526, "lowest_empty_eV": 1.182}, "etchant_with_its_waters": {"molecules": "HF₂⁻ + 3 H₂O", "highest_filled_eV": -11.33, "imaginary_modes_counted_as_real_per_cm": ["52i"]}}, "mechanism": "associative: the centre takes a new group, and the bond breaks afterwards", "lowest_path_found": [{"point": "the reactants' complex", "molecules": "Ge₂Si₂H₁₀ + HF₂⁻ + 3 H₂O", "free_energy_at_25_C_kJ_per_mol": {"ωB97M-V": 40.9, "PBE0-D3(BJ)": 37.6, "r²SCAN-D4": 37.5, "LC-ωPBE-D3(BJ)": 40.7, "ωB97M-V in C-PCM": 48.5}, "energy_without_thermal_terms_by_ωB97M-V_kJ_per_mol": -26.0, "centre": "Si2", "centre's_charge": 0.09, "centre's_neighbours": [{"atoms": "Si2–H5", "group": "H, which leaves", "length_ang": 1.491, "bond_order": 0.96, "charge": -0.1}, {"atoms": "Si2–Si1", "group": "SiH₃", "length_ang": 2.345, "bond_order": 1.0, "charge": 0.41, "angle_from_the_leaving_atom": 109}, {"atoms": "Si2–Ge3", "group": "GeH₃", "length_ang": 2.391, "bond_order": 0.99, "charge": 0.25, "angle_from_the_leaving_atom": 109}, {"atoms": "Si2–Ge4", "group": "GeH₃", "length_ang": 2.394, "bond_order": 0.99, "charge": 0.24, "angle_from_the_leaving_atom": 108}]}, {"point": "saddle 1", "what": "Between the two ends of its descents, Si2–F6 forms, H25 moves from F6 to O10 and H26 moves from O10 to F7.", "unstable_mode_per_cm": "94i", "that_mode_mostly_changes": ["Si2–F6"], "free_energy_at_25_C_kJ_per_mol": {"ωB97M-V": 75.2, "PBE0-D3(BJ)": 76.4, "r²SCAN-D4": 67.9, "LC-ωPBE-D3(BJ)": 83.8, "ωB97M-V in C-PCM": 69.6}, "energy_without_thermal_terms_by_ωB97M-V_kJ_per_mol": 7.4, "centre": "Si2", "centre's_charge": 0.33, "centre's_neighbours": [{"atoms": "Si2–H5", "group": "H, which leaves", "length_ang": 1.486, "bond_order": 0.92, "charge": -0.13}, {"atoms": "Si2–Si1", "group": "SiH₃", "length_ang": 2.34, "bond_order": 0.97, "charge": 0.4, "angle_from_the_leaving_atom": 121}, {"atoms": "Si2–Ge3", "group": "GeH₃", "length_ang": 2.389, "bond_order": 0.97, "charge": 0.21, "angle_from_the_leaving_atom": 118}, {"atoms": "Si2–Ge4", "group": "GeH₃", "length_ang": 2.48, "bond_order": 0.84, "charge": 0.06, "angle_from_the_leaving_atom": 94}, {"atoms": "Si2–F6", "group": "F", "length_ang": 2.076, "bond_order": 0.2, "charge": -0.69, "hydrogen_bonds_accepted": 1, "angle_from_the_leaving_atom": 83}], "other_changing_bonds": [{"atoms": "F6–H25", "length_ang": 1.518, "bond_order": 0.16}, {"atoms": "F7–H26", "length_ang": 1.095, "bond_order": 0.45}, {"atoms": "O10–H26", "length_ang": 1.266, "bond_order": 0.37}], "other_imaginary_modes_counted_as_real_per_cm": ["1i"]}, {"point": "intermediate 1", "what": "an adduct", "molecules": "Ge₂Si₂H₁₀F⁻ + HF + 3 H₂O", "free_energy_at_25_C_kJ_per_mol": {"ωB97M-V": 69.7, "PBE0-D3(BJ)": 71.9, "r²SCAN-D4": 63.7, "LC-ωPBE-D3(BJ)": 83.1, "ωB97M-V in C-PCM": 60.4}, "energy_without_thermal_terms_by_ωB97M-V_kJ_per_mol": 0.0, "centre": "Si2", "centre's_charge": 0.46, "centre's_neighbours": [{"atoms": "Si2–H5", "group": "H, which leaves", "length_ang": 1.489, "bond_order": 0.91, "charge": -0.15}, {"atoms": "Si2–Si1", "group": "SiH₃", "length_ang": 2.34, "bond_order": 0.97, "charge": 0.34, "angle_from_the_leaving_atom": 121}, {"atoms": "Si2–Ge3", "group": "GeH₃", "length_ang": 2.393, "bond_order": 0.96, "charge": 0.18, "angle_from_the_leaving_atom": 120}, {"atoms": "Si2–Ge4", "group": "GeH₃", "length_ang": 2.571, "bond_order": 0.72, "charge": -0.02, "angle_from_the_leaving_atom": 88}, {"atoms": "Si2–F6", "group": "F", "length_ang": 1.862, "bond_order": 0.3, "charge": -0.66, "hydrogen_bonds_accepted": 1, "angle_from_the_leaving_atom": 88}]}, {"point": "saddle 2", "what": "Between the two ends of its descents, Si2–H5 breaks and H20 moves from F7 to H5.", "unstable_mode_per_cm": "344i", "that_mode_mostly_changes": ["F7–H20", "H5–H20", "Si2–H5"], "free_energy_at_25_C_kJ_per_mol": {"ωB97M-V": 96.3, "PBE0-D3(BJ)": 97.6, "r²SCAN-D4": 84.1, "LC-ωPBE-D3(BJ)": 104.1, "ωB97M-V in C-PCM": 94.1}, "energy_without_thermal_terms_by_ωB97M-V_kJ_per_mol": 30.1, "centre": "Si2", "centre's_charge": 0.49, "centre's_neighbours": [{"atoms": "Si2–H5", "group": "H₂, which leaves", "length_ang": 1.876, "bond_order": 0.32, "charge": -0.28}, {"atoms": "Si2–Si1", "group": "SiH₃", "length_ang": 2.339, "bond_order": 0.97, "charge": 0.39, "angle_from_the_leaving_atom": 77}, {"atoms": "Si2–Ge3", "group": "GeH₃", "length_ang": 2.392, "bond_order": 0.96, "charge": 0.22, "angle_from_the_leaving_atom": 83}, {"atoms": "Si2–Ge4", "group": "GeH₃", "length_ang": 2.396, "bond_order": 0.96, "charge": 0.21, "angle_from_the_leaving_atom": 86}, {"atoms": "Si2–F6", "group": "F", "length_ang": 1.747, "bond_order": 0.42, "charge": -0.64, "hydrogen_bonds_accepted": 1, "angle_from_the_leaving_atom": 177}], "other_changing_bonds": [{"atoms": "H5–H20", "length_ang": 1.016, "bond_order": 0.41}, {"atoms": "F7–H20", "length_ang": 1.148, "bond_order": 0.4}]}, {"point": "the products' complex", "molecules": "Ge₂Si₂H₉F₂⁻ + H₂ + 3 H₂O", "free_energy_at_25_C_kJ_per_mol": {"ωB97M-V": -27.9, "PBE0-D3(BJ)": -4.2, "r²SCAN-D4": -22.8, "LC-ωPBE-D3(BJ)": -12.2, "ωB97M-V in C-PCM": -31.8}, "energy_without_thermal_terms_by_ωB97M-V_kJ_per_mol": -76.8, "centre": "Si2", "centre's_charge": 0.7, "centre's_neighbours": [{"atoms": "Si2–H5", "group": "H₂, which leaves", "length_ang": 3.754, "bond_order": 0, "charge": 0.01}, {"atoms": "Si2–Si1", "group": "SiH₃", "length_ang": 2.345, "bond_order": 0.96, "charge": 0.36}, {"atoms": "Si2–Ge3", "group": "GeH₃", "length_ang": 2.394, "bond_order": 0.95, "charge": 0.2}, {"atoms": "Si2–Ge4", "group": "GeH₃", "length_ang": 2.396, "bond_order": 0.95, "charge": 0.19}, {"atoms": "Si2–F6", "group": "F", "length_ang": 1.746, "bond_order": 0.45, "charge": -0.67, "hydrogen_bonds_accepted": 0}, {"atoms": "Si2–F7", "group": "F", "length_ang": 1.971, "bond_order": 0.28, "charge": -0.64, "hydrogen_bonds_accepted": 2}], "imaginary_modes_counted_as_real_per_cm": ["28i"]}], "barrier": {"at_25_C_kJ_per_mol": {"ωB97M-V": 96.3, "PBE0-D3(BJ)": 97.6, "r²SCAN-D4": 84.1, "LC-ωPBE-D3(BJ)": 104.1, "ωB97M-V in C-PCM": 94.1}, "range_over_the_methods_kJ_per_mol": 20.0, "that_range_as_percent_of_ωB97M-V's_barrier": 21, "by_ωB97M-V_it_runs": "from the separate reactants to saddle 2", "its_parts_by_ωB97M-V_kJ_per_mol": {"energy_in_a_vacuum": -19.1, "the_continuum": 49.2, "zero_point_energy": 2.4, "thermal_enthalpy": -3.6, "minus_T_times_entropy": 67.4}, "the_same_rise_by_the_structures'_B3LYP-D4_kJ_per_mol": 112.6}, "rates": [{"celsius": 25, "barrier_by_ωB97M-V_kJ_per_mol": 96.3, "log10_of_the_rate_per_second_with_1_mol_per_L_of_etchant": {"ωB97M-V": -4.1, "PBE0-D3(BJ)": -4.3, "r²SCAN-D4": -1.9, "LC-ωPBE-D3(BJ)": -5.4, "ωB97M-V in C-PCM": -3.7}, "log10_of_the_dilute_rate_constant_from_the_separate_reactants_by_ωB97M-V_L_per_mol_s": -4.1}, {"celsius": 80, "barrier_by_ωB97M-V_kJ_per_mol": 108.1, "log10_of_the_rate_per_second_with_1_mol_per_L_of_etchant": {"ωB97M-V": -3.1, "PBE0-D3(BJ)": -3.3, "r²SCAN-D4": -1.3, "LC-ωPBE-D3(BJ)": -4.3, "ωB97M-V in C-PCM": -2.8}}], "net_reaction": {"about": "That bond's reaction with the neutral reagent, between separate molecules in the continuum with no explicit water, each at 1 mol/L but for water, which is pure. Against eight measured equilibria, ωB97M-V's net reactions are 28 kJ/mol (109%) too favourable for the four in which HF replaces a borate's OH, and 6 (47%) off on average for the rest. Against the NBS tables (Wagman et al., J. Phys. Chem. Ref. Data 11, Suppl. 2, 1982), ωB97M-V in SMD hydrates a lone HF 14 kJ/mol (43%) too weakly, and a water 4 kJ/mol (16%) too strongly, which by itself makes the side with HF too high.", "smiles": "F + [SiH3][SiH]([GeH3])[GeH3] >> F[Si]([SiH3])([GeH3])[GeH3] + [H][H]", "free_energy_at_25_C_kJ_per_mol": {"ωB97M-V": -69.4, "PBE0-D3(BJ)": -59.4, "r²SCAN-D4": -74.4, "LC-ωPBE-D3(BJ)": -63.5, "CCSD(T)": -66.3, "ωB97M-V in C-PCM": -72.4}, "energy_without_thermal_terms_by_ωB97M-V_kJ_per_mol": -64.4}, "starts_in_the_search": 10086, "series": ["Si–H, with SiH₃ or GeH₃ on the centre, in which what changes is the number of GeH₃ groups on the centre", "Si(GeH₃)₂(SiH₃)–H with each etchant"], "structures_ang": {"the separate cluster": ["Si -1.937 -0.608 0.933", "Si -0.317 0.484 -0.358", "Ge 1.332 1.467 1.070", "Ge 0.727 -1.076 -1.842", "H -2.601 0.336 1.872", "H -1.293 -1.685 1.732", "H -2.983 -1.226 0.074", "H -0.971 1.559 -1.157", "H 0.694 2.475 2.049", "H 2.033 0.369 1.898", "H 2.407 2.207 0.246", "H 1.813 -0.384 -2.692", "H 1.397 -2.203 -1.029", "H -0.302 -1.716 -2.797"], "the reactants' complex": ["Si 0.438 1.500 -1.302", "Si -1.835 0.925 -1.296", "Ge -2.127 -1.219 -2.315", "Ge -2.743 0.855 0.918", "H -2.584 1.947 -2.081", "F 4.084 -0.835 -0.015", "F 2.470 -2.450 -0.076", "O 0.237 -1.808 1.183", "O 3.346 1.262 1.577", "O 0.779 0.559 2.456", "H 0.699 2.667 -0.419", "H 1.264 0.358 -0.841", "H 0.863 1.856 -2.684", "H -1.524 -1.265 -3.735", "H -3.622 -1.592 -2.412", "H -1.423 -2.295 -1.462", "H -2.479 -0.516 1.572", "H -2.112 1.942 1.816", "H -4.269 1.084 0.883", "H 3.295 -1.626 -0.049", "H 1.054 -2.057 0.681", "H -0.472 -1.797 0.523", "H 3.612 0.515 0.999", "H 2.435 1.036 1.871", "H 0.515 -0.259 1.966", "H 0.099 1.216 2.241"], "saddle 1": ["Si -0.877 2.987 -1.842", "Si -0.635 0.763 -1.152", "Ge 1.516 0.067 -0.378", "Ge -0.417 -0.279 -3.392", "H -1.820 -0.046 -0.767", "F -0.956 1.648 0.698", "F 0.623 -0.091 3.977", "O 1.656 -2.297 2.749", "O -0.759 -2.491 1.420", "O -1.246 -0.066 2.535", "H -0.651 3.171 -3.304", "H 0.084 3.883 -1.141", "H -2.249 3.490 -1.549", "H 1.865 0.474 1.071", "H 2.608 0.673 -1.295", "H 1.680 -1.470 -0.476", "H -0.261 -1.834 -3.405", "H 0.793 0.215 -4.246", "H -1.641 -0.032 -4.332", "H 1.397 -1.485 3.241", "H 0.145 -2.519 1.822", "H 2.310 -1.990 2.102", "H -0.604 -2.420 0.466", "H -1.178 -0.941 2.066", "H -1.136 0.638 1.817", "H -0.247 -0.046 3.313"], "intermediate 1": ["Si -1.780 -0.055 0.474", "Si -0.889 -0.682 -1.597", "Ge 1.351 -1.520 -1.679", "Ge -1.769 -3.065 -1.198", "H -1.723 -0.645 -2.830", "F -0.331 1.045 -2.012", "F 0.309 3.835 0.985", "O 1.919 0.455 1.485", "O 1.376 2.260 -0.439", "O 0.519 2.146 3.151", "H -1.156 -0.872 1.552", "H -1.612 1.377 0.852", "H -3.243 -0.340 0.514", "H 1.660 -2.365 -0.420", "H 2.463 -0.447 -1.789", "H 1.537 -2.472 -2.888", "H -1.396 -3.827 0.121", "H -1.355 -4.109 -2.294", "H -3.334 -3.201 -1.212", "H 0.767 3.145 0.319", "H 2.844 0.397 1.768", "H 1.461 0.980 2.186", "H 0.729 1.827 -1.056", "H 1.658 1.543 0.194", "H -0.352 1.776 3.360", "H 0.347 2.815 2.453"], "saddle 2": ["Si 0.734 -2.852 2.030", "Si -0.104 -1.165 0.642", "Ge 0.805 -1.112 -1.570", "Ge -0.984 0.741 1.797", "H 1.590 -0.517 1.123", "F -1.650 -1.855 0.208", "F 2.310 1.499 0.809", "O -1.228 1.836 -2.226", "O -3.166 0.127 -1.168", "O 0.898 3.013 -0.915", "H 2.003 -3.398 1.473", "H -0.203 -3.998 2.209", "H 1.034 -2.308 3.383", "H 1.489 0.222 -1.927", "H 1.888 -2.213 -1.689", "H -0.257 -1.403 -2.656", "H -2.448 0.484 2.226", "H -0.978 2.036 0.961", "H -0.170 1.018 3.082", "H 1.921 0.432 0.968", "H -0.823 1.344 -2.956", "H -0.462 2.213 -1.726", "H -2.711 -0.608 -0.721", "H -2.443 0.714 -1.486", "H 1.412 2.444 -0.295", "H 1.543 3.304 -1.577"], "the products' complex": ["Si -2.050 1.622 -0.960", "Si -0.310 1.327 0.584", "Ge -0.844 1.103 2.907", "Ge 1.836 0.578 -0.174", "H 0.669 3.109 -2.572", "F 0.145 3.010 0.684", "F -0.851 -0.565 0.476", "O -0.662 -2.142 -1.675", "O 1.605 -3.369 -0.705", "O 0.349 -2.676 1.764", "H -2.247 3.039 -1.379", "H -1.808 0.826 -2.197", "H -3.345 1.148 -0.392", "H -0.663 2.412 3.716", "H -2.312 0.654 3.107", "H 0.032 0.029 3.595", "H 1.754 -0.112 -1.557", "H 2.862 1.731 -0.314", "H 2.461 -0.459 0.790", "H 0.754 2.383 -2.784", "H -0.770 -1.512 -0.923", "H -0.527 -1.578 -2.451", "H 0.838 -2.935 -1.153", "H 2.327 -2.727 -0.785", "H 0.858 -3.010 0.995", "H -0.100 -1.884 1.402"]}, "run_times": ["search by a learned potential (OrbMol-v2) plus a model of solvation (26 atoms): 799 s on 32 vCPUs (AMD EPYC).", "convergence of saddles, with the descents to their ends, by B3LYP-D4 in C-PCM water, in PySCF, 2 runs (26 atoms): 525 to 776 s each on 8 vCPUs (AMD EPYC, Intel Xeon).", "relaxation of the lowest candidates by B3LYP-D4 in C-PCM water, in PySCF, 3 runs (26 atoms): 436 to 615 s each on 8 vCPUs (AMD EPYC, Intel Xeon).", "vibrations by B3LYP-D4 in C-PCM water, in PySCF, 7 runs (14 to 26 atoms): 145 to 1,067 s each on 16 vCPUs (AMD EPYC, Intel Xeon).", "search by a learned potential (OrbMol-v2) plus a model of solvation, 3 runs (12 to 14 atoms): 20 to 333 s each on 16 vCPUs (AMD EPYC, Intel Xeon).", "relaxation of the lowest candidates by B3LYP-D4 in C-PCM water, in PySCF, 5 runs (2 to 14 atoms): 12 to 105 s each on 4 vCPUs (AMD EPYC, Intel Xeon).", "vibrations by B3LYP-D4 in C-PCM water, in PySCF, 3 runs (2 to 12 atoms): 4 to 189 s each on 4 vCPUs (AMD EPYC).", "search by a learned potential (OrbMol-v2) plus a model of solvation, 2 runs (2 atoms): 11 to 13 s each on 4 vCPUs (AMD EPYC).", "def2-TZVPD single points in PySCF, in four functionals in SMD water, and in ωB97M-V also in C-PCM and a vacuum, 10 runs (2 to 26 atoms): 5 to 841 s each on 4 vCPUs (AMD EPYC, Intel Xeon)."]}